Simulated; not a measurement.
{"formula": "Ba3Hf2TiO9", "space_group": "P-3m1", "property": "band gap", "method": {"name": "HSE06, without phonons or spin–orbit coupling, but for the values that name the coupling", "program": "dft"}, "notes": ["The change that spin–orbit coupling makes to the gap is from HSE06 made self-consistent with it."], "structure": {"cell": {"a": 5.816, "c": 7.128}, "sites": [["Ba", "1a", 0, 0, 0], ["Ba", "2d", "1/3", "2/3", 0.3363], ["Hf", "2d", "1/3", "2/3", 0.8284], ["Ti", "1b", 0, 0, 0.5], ["O", "3e", 0.5, 0, 0], ["O", "6i", 0.162, 0.838, 0.6606]], "relaxed_in": "r²SCAN", "starting_structure": "a calculated one from the Alexandria database"}, "values": {"band_gap_eV": 4.21, "gap_type": "indirect", "valence_top_at": "A", "conduction_bottom_at": "Γ", "least_direct_gap_eV": 4.37, "least_direct_gap_at": "Γ", "band_gap_with_spin_orbit_eV": 4.18, "least_direct_gap_with_spin_orbit_eV": 4.27}, "ground_state": {"method": "r²SCAN", "program": "dft", "energy_above_hull_meV_per_atom": 5, "band_gap_eV": 3.11, "band_gap_with_spin_orbit_eV": 3.08, "magnetic_order": "none"}, "notes_on_the_results": {"on_the_method": {"known_error": "In our tests on 35 oxides of early transition metals to which it gave over 4 eV, HSE06's gap was always wider than the measured one, mostly an edge of absorption, by 1.0 eV on average."}}, "run_times": {"this_property": ["HSE06 single point with band energies (15 atoms, 36 k-points, bands at 2 k-points): 26 s on 16 vCPUs (AMD EPYC).", "HSE06 single point (15 atoms, 18 k-points): 10 s on 16 vCPUs (AMD EPYC).", "HSE06+SOC single point (15 atoms, 18 k-points): 37 s on 16 vCPUs (AMD EPYC).", "Together these used 19 vCPU-minutes."]}}